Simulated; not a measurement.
{"reaction": "[Hf(OH)₂(H₂O)₆]²⁺ + C₆H₆O ⇌ [Hf(C₆H₅O)(OH)(H₂O)₆]²⁺ + H₂O", "what": "Exchange of hydroxide, oxide or water for C₆H₆O, to give Hf(IV) with 1 × phenolate, at a net charge of +2", "ligand": {"name": "phenolate", "as_a_neutral_molecule": "C₆H₆O", "SMILES_without_its_movable_protons,_and_with_its_donors_numbered": "[O-:1]c1ccccc1"}, "about": "An equilibrium in water at 25 °C and infinite dilution, of the sort that decides what wet etches, cleans and polishes dissolve and keep in solution. A complex here has one central atom, and is given in its lowest form found, with whatever number of bound waters that has. Ions and ligands are crossed to fill series, so many of these species would really precipitate, polymerise or react further, or form too slowly to be seen, and none of that is considered.", "series": ["Exchange of hydroxide, oxide or water for C₆H₆O, to give M(IV) with 1 × phenolate, at a net charge of +2", "Exchange of hydroxide, oxide or water for L, with a charge of 0, to give Hf(IV) with 1 × L, at a net charge of +2", "Exchange of hydroxide, oxide or water for C₆H₆O, to give Hf(IV) with n × phenolate, at a net charge of +2", "Exchange of hydroxide, oxide or water for C₆H₆O, to give Hf(IV) with 1 × phenolate, at a net charge of q"], "method": {"solvent": "There are two models of the water, both inside a continuum. The fuller one gives each solute 12 explicit outer waters, beyond any that are bound to its centre. The other has no outer waters. The continuum has no hydrogen bonds, and hydrates small or highly charged ions too weakly, so without outer waters a reaction that neutralises charge is often too favourable by many powers of ten.", "structures": "The learned potential OrbMol-v2, with a cheap continuum and corrections from DFT, searched the number of bound waters, the donors, the protons' places, the shape and the conformation. The lowest forms were then relaxed in B3LYP-D4 by PySCF, in C-PCM water with SMD's radii, with def2-SVP on H to F, def2-TZVP on heavier atoms (less the main groups' f functions), and diffuse functions on N, chalcogens and halogens. They were ranked by their free energy in ωB97M-V, the main method, less 8 kJ/mol for each bound water, which is our estimate of its gain from outer waters. The lowest was given outer waters, as were any close second and any likely form with one or two more bound waters, which may last only among outer ones. The lowest of those was then taken, by that method and the potential's vibrations, or by DFT's own where those were in doubt. It's used in every method. The model with no outer waters uses the form from which that cluster was begun, which needn't be its own lowest. Except under its clusters, a species is described below as it is with no outer waters.", "outer_waters": "The learned potential searched about 250 arrangements of the outer waters on that form, and B3LYP-D4 relaxed the whole of the likeliest cluster in which the solute keeps its protons and ligands. Its vibrations are from one-sided differences of DFT's forces, less the potential's estimate of their anharmonic error. A solute X has the chemical potential of X(H₂O)₁₂, less that of (H₂O)₁₂ at a twelfth of the liquid's concentration. One minimum so stands for the liquid's many arrangements. Bound waters may come off as it relaxes, which leaves more than 12 outer ones, and those further ones are subtracted at water's own chemical potential. The solute's conformation isn't searched again among the waters, so it may keep an inner hydrogen bond that they would really open. A free ligand, or an ion with only water's ligands, usually has the mean of two or three independent searches. Any CCSD(T) value with outer waters is ωB97M-V's, plus what CCSD(T) changes in the reaction without them, in which each proton is for this counted as H₃O⁺ less H₂O. There is none if a species has another form among the waters.", "free_energies": "All methods share the terms for nuclear motion: a rigid rotor with B3LYP-D4's unscaled harmonic vibrations, from differences of its forces, with Grimme's free-rotor entropy for modes under about 100 cm⁻¹. Small imaginary wavenumbers, which waters' nearly free turns often give, count as real. The terms include the spin's multiplicity and the symmetry number, which for a complex and its clusters is that of its donors on the nearest ideal polyhedron, halved if it's chiral and its ligand isn't. A linear complex has the whole molecule's, if that is larger. Other forms, conformers and orbital degeneracy aren't counted. Solutes are at 1 mol/L, and water is the pure liquid.", "stand_ins": "So it searched again, with a closed-shell element standing in for the centre, for the outer waters of [Hf(OH)₂(H₂O)₆]²⁺, and for the outer waters of [Hf(C₆H₅O)(OH)(H₂O)₆]²⁺. DFT relaxed both results with the real element, and the second was taken if it was clearly lower or a new form.", "energies": "Final energies are single points by PySCF, in the def2-TZVPD basis with density fitting, in SMD's continuum of water at 25 °C, with SMD18's radii for Br and I and at least 2 Å for each metal. Elements past Kr have def2's scalar-relativistic core potentials, and there is no other relativity, no spin–orbit coupling and no counterpoise correction. The second continuum is C-PCM, with 1.2 times the van der Waals radii (1.32 Å for H, and at least 2.4 Å for metals) and no surface tensions. The values in a vacuum are on the same structures. There most ions with two or more negative charges don't bind their last electrons, which only the basis holds in.", "water": "With outer waters, a water molecule's chemical potential is the step from (H₂O)₁₂ to (H₂O)₁₃, by the means of about 16 searches of each. Without them, it's that of one molecule in the continuum, at 55.34 mol/L.", "properties": "Charges, spins and Wiberg's bond orders are of ωB97M-V's orbitals in SMD, in intrinsic atomic orbitals that are built on the free atoms' Hartree–Fock orbitals. The frontier levels are that calculation's too, where the lowest empty one is often a diffuse state, and the dipole is about the centre of mass.", "tests": "Of 464 species that were searched again with twice the starts, 13 came out over 14 kJ/mol lower with outer waters, which is 2.5 powers of ten in a constant, and 13 as much higher. The largest fall was 25 kJ/mol. Of 925 searches of outer waters on ions that had several, 1 ended over 25 kJ/mol above their middle one, or the lower of two. Such a stray is left out, but wouldn't be noticed in a complex with a ligand, which nearly always has only one. In 189 reactions with no outer waters, ωB97M-V/def2-QZVPPD was 2.9 kJ/mol from the main method on average (4.2% of their free energies' mean size). In 189 reactions with no outer waters, ωB97M-V by Psi4 was 0.9 kJ/mol from the main method on average (1.3% of their free energies' mean size).", "runs": "The runs below include those on rival forms, whose warnings needn't apply to the forms that are used."}, "results": [{"model": "with 12 outer waters", "equation": "[Hf(OH)₂(H₂O)₆]²⁺ + C₆H₆O ⇌ [Hf(C₆H₅O)(OH)(H₂O)₆]²⁺ + H₂O", "known_error": "We found too few measured constants of this sort to check it. As a rough guide, this is the check of our binding constants. Against 553 binding constants that were measured, or follow from measured constants, ωB97M-V's values with 12 outer waters were 2.5 powers of ten off on average (50% of their mean size), with a mean error of +1.8.", "scatter": "Independent searches of one solute's outer waters scatter by about 6 kJ/mol, which here is a standard deviation of about 1.4 in the value.", "log₁₀ K of exchange": {"ωB97M-V": 3.4, "PBE0-D3(BJ)": 2.1, "r²SCAN-D4": 2.1}, "agreement": "The 3 methods agree in sign, and span 1.3, or 38% of ωB97M-V's value. They share the structures and the model of the water, whose errors aren't in that spread."}, {"model": "with no outer waters", "equation": "[Hf(OH)₂(H₂O)₆]²⁺ + C₆H₆O ⇌ [Hf(C₆H₅O)(OH)(H₂O)₆]²⁺ + H₂O", "known_error": "We found too few measured constants of this sort to check it. As a rough guide, this is the check of our binding constants. Against 553 binding constants that were measured, or follow from measured constants, ωB97M-V's values with no outer waters were 9.3 powers of ten off on average (185% of their mean size), with a mean error of +9.3.", "log₁₀ K of exchange": {"ωB97M-V": 0.8, "PBE0-D3(BJ)": 1.2, "r²SCAN-D4": 0.5, "LC-ωPBE-D3(BJ)": 1.3}, "agreement": "The 4 methods agree in sign, and span 0.8. They share the structures and the model of the water, whose errors aren't in that spread.", "in_another_continuum": {"ωB97M-V in C-PCM": 1.4}}], "free_energy's_parts_kJ_per_mol": {"ωB97M-V energy in a vacuum": -95.5, "ωB97M-V SMD solvation": 74.1, "B3LYP-D4 nuclear motion, with spin and symmetry": 17.0, "total with no outer waters": -4.4, "ωB97M-V change to the model with outer waters": -14.8, "total with 12 outer waters": -19.2}, "species": [{"species": "[Hf(OH)₂(H₂O)₆]²⁺", "spin": "singlet", "coordination_number": 8, "shape": "dodecahedral", "bonds_to_the_centre": [{"donor": "OH", "B3LYP-D4_lengths_Å": [2.014, 2.015], "ωB97M-V_bond_orders": [0.83, 0.83]}, {"donor": "H₂O", "B3LYP-D4_lengths_Å": [2.299, 2.301, 2.313, 2.314, 2.368, 2.37], "ωB97M-V_bond_orders": [0.34, 0.34, 0.34, 0.34, 0.3, 0.3]}], "ωB97M-V_charges_e": {"Hf": 1.75, "H₂O, on average": 0.2, "OH, on average": -0.47}, "most_positive_proton": {"on": "O", "ωB97M-V_charge_e": 0.444, "B3LYP-D4_bond_length_Å": 0.971}, "ωB97M-V_levels_eV": {"highest filled": -10.858, "lowest empty": 0.367}, "ωB97M-V_dipole_D": 13.22, "ωB97M-V_SMD_solvation_energy_kJ_per_mol": -984.5, "B3LYP-D4_zero_point_energy_kJ_per_mol": 460.3, "symmetry_number": 1.0, "searched": {"relaxations by the learned potential": 264, "constitutions ranked by DFT": 10, "forms that DFT began to relax": 6}, "other_forms": [{"form": "[Hf(OH)₂(H₂O)₅]²⁺", "spin": "singlet", "shape": "pentagonal bipyramidal", "donors": {"H₂O": 5, "OH": 2}, "free_energy_above_it_with_no_outer_waters_kJ_per_mol": {"ωB97M-V": -10.1, "PBE0-D3(BJ)": -17.0, "r²SCAN-D4": -9.5, "LC-ωPBE-D3(BJ)": -16.7}}, {"form": "[Hf(OH)₂(H₂O)₄]²⁺", "spin": "singlet", "shape": "octahedral", "donors": {"OH": 2, "H₂O": 4}, "free_energy_above_it_with_no_outer_waters_kJ_per_mol": {"ωB97M-V": -8.2, "PBE0-D3(BJ)": -18.9, "r²SCAN-D4": -3.6, "LC-ωPBE-D3(BJ)": -21.2}}], "forms_compared_with_outer_waters": {"about": "Each is from its own search, and as DFT left it. Their free energies are by ωB97M-V and the learned potential's vibrations, and are unsure by about 10 kJ/mol. ", "forms": [{"form": "[Hf(OH)₂(H₂O)₆]²⁺", "spin": "singlet", "shape": "dodecahedral", "donors": {"H₂O": 6, "OH": 2}, "free_energy_kJ_per_mol": 0}, {"form": "[Hf(OH)₂(H₂O)₅]²⁺", "spin": "singlet", "shape": "capped trigonal prismatic", "donors": {"H₂O": 5, "OH": 2}, "free_energy_kJ_per_mol": 2}]}, "its_clusters_with_outer_waters": [{"hydrogen_bonds_given_to_the_outer_waters": 8, "hydrogen_bonds_taken_from_them": 2, "ωB97M-V_charge_on_them_e": 0.48, "B3LYP-D4_bonds_to_the_centre_Å": {"OH": [2.056, 2.064], "H₂O": [2.227, 2.276, 2.305, 2.316, 2.347, 2.364]}, "ωB97M-V_chemical_potential_less_that_with_no_outer_waters_kJ_per_mol": -42.9}, {"hydrogen_bonds_given_to_the_outer_waters": 10, "hydrogen_bonds_taken_from_them": 3, "ωB97M-V_charge_on_them_e": 0.54, "B3LYP-D4_bonds_to_the_centre_Å": {"OH": [2.065, 2.069], "H₂O": [2.242, 2.246, 2.3, 2.319, 2.34, 2.371]}, "ωB97M-V_chemical_potential_less_that_with_no_outer_waters_kJ_per_mol": -46.0}]}, {"species": "C₆H₆O", "spin": "singlet", "most_positive_proton": {"on": "O", "ωB97M-V_charge_e": 0.419, "B3LYP-D4_bond_length_Å": 0.97}, "ωB97M-V_most_negative_donor's_charge_e": -0.57, "ωB97M-V_levels_eV": {"highest filled": -8.625, "lowest empty": 1.173}, "ωB97M-V_dipole_D": 1.96, "ωB97M-V_SMD_solvation_energy_kJ_per_mol": -23.2, "B3LYP-D4_zero_point_energy_kJ_per_mol": 273.9, "symmetry_number": 1, "searched": {"relaxations by the learned potential": 132, "constitutions ranked by DFT": 1, "forms that DFT began to relax": 1}, "its_clusters_with_outer_waters": [{"hydrogen_bonds_given_to_the_outer_waters": 1, "hydrogen_bonds_taken_from_them": 2, "ωB97M-V_charge_on_them_e": 0.02, "ωB97M-V_chemical_potential_less_that_with_no_outer_waters_kJ_per_mol": 15.0}, {"hydrogen_bonds_given_to_the_outer_waters": 1, "hydrogen_bonds_taken_from_them": 2, "ωB97M-V_charge_on_them_e": 0.0, "ωB97M-V_chemical_potential_less_that_with_no_outer_waters_kJ_per_mol": 13.9}, {"hydrogen_bonds_given_to_the_outer_waters": 1, "hydrogen_bonds_taken_from_them": 2, "ωB97M-V_charge_on_them_e": 0.0, "ωB97M-V_chemical_potential_less_that_with_no_outer_waters_kJ_per_mol": 15.1}]}, {"species": "[Hf(C₆H₅O)(OH)(H₂O)₆]²⁺", "spin": "singlet", "coordination_number": 8, "shape": "dodecahedral", "bonds_to_the_centre": [{"donor": "phenolic O of C₆H₅O", "B3LYP-D4_lengths_Å": [2.013], "ωB97M-V_bond_orders": [0.76]}, {"donor": "OH", "B3LYP-D4_lengths_Å": [2.011], "ωB97M-V_bond_orders": [0.84]}, {"donor": "H₂O", "B3LYP-D4_lengths_Å": [2.278, 2.286, 2.299, 2.321, 2.366, 2.372], "ωB97M-V_bond_orders": [0.36, 0.35, 0.35, 0.34, 0.3, 0.3]}], "ωB97M-V_charges_e": {"Hf": 1.74, "C₆H₅O": -0.49, "H₂O, on average": 0.2, "OH": -0.46}, "most_positive_proton": {"on": "O", "ωB97M-V_charge_e": 0.445, "B3LYP-D4_bond_length_Å": 0.971}, "ωB97M-V_levels_eV": {"highest filled": -8.568, "lowest empty": 0.406}, "ωB97M-V_dipole_D": 15.1, "ωB97M-V_SMD_solvation_energy_kJ_per_mol": -902.9, "B3LYP-D4_zero_point_energy_kJ_per_mol": 673.7, "symmetry_number": 0.5, "searched": {"relaxations by the learned potential": 176, "constitutions ranked by DFT": 11, "forms that DFT began to relax": 9}, "other_forms": [{"form": "[Hf(C₆H₅O)(OH)(H₂O)₄]²⁺", "spin": "singlet", "shape": "octahedral", "donors": {"phenolic O of C₆H₅O": 1, "H₂O": 4, "OH": 1}, "free_energy_above_it_with_no_outer_waters_kJ_per_mol": {"ωB97M-V": 0.7, "PBE0-D3(BJ)": -11.0, "r²SCAN-D4": 4.1, "LC-ωPBE-D3(BJ)": -11.9}}, {"form": "[Hf(C₆H₅O)(OH)(H₂O)₅]²⁺", "spin": "singlet", "shape": "pentagonal bipyramidal", "donors": {"phenolic O of C₆H₅O": 1, "OH": 1, "H₂O": 5}, "free_energy_above_it_with_no_outer_waters_kJ_per_mol": {"ωB97M-V": 9.7, "PBE0-D3(BJ)": 2.3, "r²SCAN-D4": 10.2, "LC-ωPBE-D3(BJ)": 3.3}}], "B3LYP-D4_harmonic_wavenumbers_cm⁻¹": "27 42 47 64 108 118 122 133 145 150 160 168 173 186 200 202 206 214 220 225 234 241 250 266 281 285 303 310 318 329 354 366 390 406 429 438 447 465 469 530 536 594 598 610 615 622 628 642 678 716 771 790 845 885 924 998 1006 1021 1038 1082 1149 1159 1298 1305 1354 1474 1511 1541 1550 1565 1577 1579 1618 1625 1642 3173 3179 3188 3194 3200 3719 3732 3735 3740 3741 3744 3808 3811 3814 3818 3821 3822 3826", "B3LYP-D4_atoms_Å": "Hf 0.000 0.000 0.000; O -0.078 -1.740 -1.008; C 0.472 -2.961 -1.113; C 1.640 -3.156 -1.875; C 2.206 -4.429 -1.975; C 1.623 -5.523 -1.322; C 0.462 -5.330 -0.566; C -0.115 -4.061 -0.458; H 2.088 -2.301 -2.387; H 3.112 -4.568 -2.571; H 2.070 -6.517 -1.404; H -0.005 -6.176 -0.055; H -1.029 -3.907 0.121; O 0.862 1.151 1.767; O 0.427 -1.593 1.704; O -1.813 0.128 -1.444; O -1.202 2.019 0.279; O 2.257 -0.431 0.068; O 0.867 1.185 -1.374; O -1.869 -0.375 1.261; H 0.542 -2.521 1.435; H -2.041 1.012 -1.776; H -1.737 2.121 1.084; H 1.664 0.841 2.220; H 2.546 -1.351 0.194; H 0.335 1.799 -1.899; H -1.824 -1.168 1.822; H -0.657 2.821 0.215; H 2.705 -0.107 -0.732; H -1.711 -0.449 -2.219; H 0.277 1.526 2.445; H 1.084 -1.432 2.400; H -2.737 -0.378 0.824", "forms_compared_with_outer_waters": {"about": "Each is from its own search, and as DFT left it. Their free energies are by ωB97M-V and the learned potential's vibrations, and are unsure by about 10 kJ/mol. ", "forms": [{"form": "[Hf(C₆H₅O)(OH)(H₂O)₆]²⁺", "spin": "singlet", "shape": "dodecahedral", "donors": {"phenolic O of C₆H₅O": 1, "H₂O": 6, "OH": 1}, "free_energy_kJ_per_mol": 0}, {"form": "[Hf(C₆H₅O)(OH)(H₂O)₄]²⁺", "spin": "singlet", "shape": "octahedral", "donors": {"phenolic O of C₆H₅O": 1, "H₂O": 4, "OH": 1}, "free_energy_kJ_per_mol": 33}]}, "its_clusters_with_outer_waters": [{"hydrogen_bonds_given_to_the_outer_waters": 11, "hydrogen_bonds_taken_from_them": 3, "ωB97M-V_charge_on_them_e": 0.62, "B3LYP-D4_bonds_to_the_centre_Å": {"phenolic O of C₆H₅O": [2.014], "OH": [2.075], "H₂O": [2.236, 2.25, 2.284, 2.297, 2.394, 2.406]}, "ωB97M-V_chemical_potential_less_that_with_no_outer_waters_kJ_per_mol": -53.6}], "the_first_cluster's_B3LYP-D4_atoms_Å": "Hf 0.000 0.000 0.000; O 0.320 -1.638 -1.126; C 0.219 -2.959 -1.278; C 1.379 -3.756 -1.332; C 1.277 -5.142 -1.480; C 0.024 -5.760 -1.577; C -1.132 -4.970 -1.528; C -1.043 -3.583 -1.381; H 2.355 -3.271 -1.253; H 2.187 -5.746 -1.517; H -0.051 -6.844 -1.692; H -2.118 -5.438 -1.604; H -1.943 -2.967 -1.337; O 0.715 1.171 1.783; O 1.160 -1.504 1.476; O -1.940 -0.166 -1.393; O -1.567 1.566 0.557; O 2.280 0.206 -0.186; O 0.359 1.447 -1.443; O -1.475 -1.126 1.248; H 0.987 -2.442 1.294; H -2.196 0.737 -1.693; H -2.253 1.405 1.248; H 1.580 0.976 2.230; H 2.667 -0.426 0.442; H -0.431 1.920 -1.766; H -1.276 -2.070 1.489; H -1.239 2.498 0.685; H 2.669 -0.025 -1.080; H -1.746 -0.656 -2.237; H 0.048 1.234 2.513; H 0.988 -1.391 2.447; H -2.435 -1.088 1.020; O -0.890 -3.694 1.802; H -1.056 -4.155 0.962; H -1.448 -4.143 2.456; O 3.287 -0.486 -2.551; H 4.027 0.073 -2.831; H 2.534 -0.238 -3.142; O 0.741 -1.043 4.113; H 0.523 -1.759 4.728; H -0.012 -0.407 4.141; O -1.087 1.001 3.827; H -1.987 0.946 3.437; H -1.135 1.685 4.513; O -3.513 1.006 2.414; H -4.168 1.706 2.555; H -3.929 0.361 1.803; O -2.191 2.402 -2.374; H -2.704 3.080 -1.907; H -2.409 2.515 -3.312; O 0.970 0.274 -3.781; H 0.752 0.764 -2.936; H 1.046 0.953 -4.468; O 2.881 0.524 3.258; H 2.310 -0.062 3.800; H 3.161 1.233 3.857; O -0.629 4.056 0.880; H -1.162 4.727 0.429; H 0.223 4.017 0.374; O -4.010 -0.795 0.341; H -3.499 -0.615 -0.481; H -4.537 -1.589 0.167; O -1.360 -1.206 -3.833; H -1.136 -2.148 -3.789; H -0.493 -0.740 -3.917; O 1.683 3.600 -0.511; H 1.864 4.186 -1.261; H 1.284 2.778 -0.910"}], "run_times": ["a search by a learned potential (OrbMol-v2, with a cheap continuum), with single points by B3LYP-D4 in C-PCM water in PySCF, 3 runs (3 to 23 atoms): 18 to 233 s each on 8 vCPUs (AMD EPYC).", "relaxation of the likeliest forms by B3LYP-D4 in C-PCM water, in PySCF (23 atoms): 755 s on 8 vCPUs (AMD EPYC).", "a search by a learned potential (OrbMol-v2, with a cheap continuum), with single points and forces by B3LYP-D4 in C-PCM water in PySCF, 2 runs (26 to 36 atoms): 287 to 1,301 s each on 8 vCPUs (AMD EPYC).", "relaxation of the likeliest forms by B3LYP-D4 in C-PCM water, in PySCF, 2 runs (3 to 13 atoms): 17 to 45 s each on 4 vCPUs (AMD EPYC).", "vibrations by B3LYP-D4 in C-PCM water, in PySCF, 2 runs (3 to 13 atoms): 5 to 254 s each on 4 vCPUs (AMD EPYC).", "def2-TZVPD single points in PySCF, in four functionals in SMD water, and in ωB97M-V also in C-PCM and a vacuum, 6 runs (3 to 23 atoms): 11 to 633 s each on 4 vCPUs (AMD EPYC).", "vibrations by B3LYP-D4 in C-PCM water, in PySCF, 5 runs (17 to 30 atoms): 295 to 1,436 s each on 16 vCPUs (AMD EPYC, Intel Xeon).", "a search of outer waters by a learned potential (OrbMol-v2, with a cheap continuum), 9 runs (49 to 69 atoms): 500 to 1,451 s each on 32 vCPUs (AMD EPYC, Intel Xeon).", "relaxation with outer waters by B3LYP-D4 in C-PCM water, in PySCF, 11 runs (49 to 59 atoms): 419 to 1,274 s each on 16 vCPUs (AMD EPYC, Intel Xeon).", "a search of outer waters by a learned potential (OrbMol-v2, with a cheap continuum), with a closed-shell stand-in for the centre, 6 runs (56 to 69 atoms): 1,150 to 1,873 s each on 32 vCPUs (AMD EPYC, Intel Xeon).", "def2-TZVPD single points in PySCF, in three functionals in SMD water, 5 runs (49 to 56 atoms): 775 to 1,495 s each on 16 vCPUs (AMD EPYC, Intel Xeon).", "def2-TZVPD single points in PySCF, in three functionals in SMD water, 4 runs (59 to 69 atoms): 909 to 1,437 s each on 32 vCPUs (AMD EPYC, Intel Xeon).", "vibrations with outer waters by B3LYP-D4 in C-PCM water, in PySCF, 13 runs (49 to 69 atoms): 1,588 to 5,675 s each on 32 vCPUs (AMD EPYC, Intel Xeon).", "relaxation of the likeliest forms by B3LYP-D4 in C-PCM water, in PySCF (33 atoms): 1,828 s on 16 vCPUs (Intel Xeon).", "def2-TZVPD single points in PySCF, in four functionals in SMD water, and in ωB97M-V also in C-PCM and a vacuum, 4 runs (27 to 33 atoms): 587 to 1,274 s each on 8 vCPUs (AMD EPYC, Intel Xeon).", "vibrations by B3LYP-D4 in C-PCM water, in PySCF (33 atoms): 793 s on 32 vCPUs (AMD EPYC).", "relaxation with outer waters by B3LYP-D4 in C-PCM water, in PySCF, 4 runs (63 to 69 atoms): 808 to 1,320 s each on 32 vCPUs (AMD EPYC, Intel Xeon)."]}